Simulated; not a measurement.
{"formula": "Hg3SiTe2F6", "space_group": "C2/m", "property": "relaxed structure and formation energy", "method": {"name": "r²SCAN+rVV10", "program": "dft", "known_error": "On layered crystals in our tests, it missed measured formation enthalpies by 0.08 eV per atom and volumes by 1.9% on average; but in 131 F-rich crystals, r²SCAN+rVV10, mostly without a U, made every volume smaller than the measured one, by 6% on average. Its competing phases and elements may have used any of our builds. Put on one zero, their energies agreed within 0.13 meV per atom in nine of ten, but about one magnetic run in fifty ended in another state."}, "notes": ["A learned potential took the relaxation's first steps, and DFT finished it. No distortion of lower symmetry was looked for, except any that an order of spins or orbitals brings, so the crystal may be unstable against one.", "The values with spin–orbit coupling rest on a further run, with no atom moved. All the others leave it out.", "The hull is built from a list of measured and predicted phases of these elements, in the same method. Most of those were relaxed by a learned potential and then loosely by DFT, which in a few left the potential's cell as it was.", "A label such as Hg1 counts that element's sites, in the structure's order.", "Our list of phases has no other structure of this formula, so none was compared.", "The gap of a halide in r²SCAN+rVV10 is typically 25 to 35% too narrow, by our tests."], "values": {"formation_energy_eV_per_atom": -2.013, "energy_above_hull_meV_per_atom": 0, "cohesive_energy_eV_per_atom": 3.46, "band_gap_eV": 2.63, "gap_is_direct": false, "least_direct_gap_eV": 2.89, "density_g_per_cm3": 7.28, "volume_Å3_per_atom": 19.0, "magnetic_order": "none", "formation_energy_with_spin_orbit_eV_per_atom": -2.01, "band_gap_with_spin_orbit_eV": 2.61, "least_direct_gap_with_spin_orbit_eV": 2.84, "dimensions_of_bonding": 3, "is_polar": false, "nearest_neighbours_Å": {"Si–F": 1.7, "Hg–Te": 2.65}, "neighbours": {"Hg1": "2 Te at 2.65 Å (180° apart)", "Hg2": "2 Te at 2.66 Å and 2 F at 2.74 Å [HgTe₂F₂, flat, with angles of 84, 96 and 180°; 2 more F at 2.84 Å]", "Si": "6 F (2 at 1.70 and 4 at 1.71 Å) [SiF₆ octahedron]", "Te": "3 Hg (1 at 2.65 and 2 at 2.66 Å)", "F1": "1 Si at 1.70 Å and 2 Hg at 2.74 Å", "F2": "1 Si at 1.71 Å"}, "shortest_distances_of_other_pairs_Å": {"Hg–Hg": 3.52, "Hg–Si": 3.73}, "lowest_mixture_of_other_formulas": [{"formula": "Hg3SiF6", "space_group": "C2/m", "share_of_atoms": 0.357, "formation_energy_eV_per_atom": -2.32, "structure_is_from": "our own calculations"}, {"formula": "HgTe", "space_group": "F-43m", "share_of_atoms": 0.286, "formation_energy_eV_per_atom": -0.161, "structure_is_from": "the Materials Project"}, {"formula": "SiF4", "space_group": "I-43m", "share_of_atoms": 0.238, "formation_energy_eV_per_atom": -3.401, "structure_is_from": "the Materials Project"}, {"formula": "TeF4", "space_group": "P2_12_12_1", "share_of_atoms": 0.119, "formation_energy_eV_per_atom": -2.272, "structure_is_from": "the Materials Project"}], "energy_above_that_mixture_meV_per_atom": -59}, "structure": {"cell": {"a": 13.143, "b": 7.035, "c": 5.003, "beta": 99.59}, "sites": [["Hg", "2a", 0, 0, 0], ["Hg", "4f", 0.25, 0.25, 0.5], ["Si", "2d", 0, 0.5, 0.5], ["Te", "4i", 0.2041, 0, 0.0985], ["F", "4i", 0.405, 0, 0.6928], ["F", "8j", 0.0643, 0.327, 0.6994]], "relaxed_in": "r²SCAN+rVV10", "before_relaxation": {"source": "a calculated one from the Alexandria database", "space_group": "C2/m", "cell": {"a": 13.66, "b": 7.055, "c": 5.449, "beta": 104.09}, "sites": [["Hg", "2a", 0, 0, 0], ["Hg", "4f", 0.25, 0.25, 0.5], ["Si", "2d", 0, 0.5, 0.5], ["Te", "4i", 0.2029, 0, 0.1133], ["F", "4i", 0.4114, 0, 0.6786], ["F", "8j", 0.0679, 0.3256, 0.6912]]}}, "notes_on_the_results": {"notes": ["Through its 2 Te, Hg1 shares corners with 4 Hg (Hg–Te–Hg 104°). Through its 2 Te and 2 F, Hg2 shares edges with 2 Hg, and corners with 2 Hg (Hg–Te–Hg 104°) and 2 Si. Through its 6 F, Si shares corners with 4 Hg.", "The formation energy is relative to solid Hg, diamond Si, trigonal Te and F₂ molecules.", "No moments survive from a start with parallel spins.", "The band gap is indirect, from the zone-boundary point k = (1, 0, 0) to a point near k = (0.03, 0.01, 0.1). The least direct gap lies at a point near k = (0.62, 0, 0.05). Here k is in the reciprocal axes of the conventional cell."]}, "run_times": {"relaxation_and_ground_state": ["The learned potential PET-MAD, first guess at the structure, which DFT may not use (12 atoms): 16 s on 4 vCPUs (AMD EPYC).", "r²SCAN+rVV10 single point, 2 runs (12 atoms): 6 s (30 k-points) and 23 s (48 k-points, spin-polarised) on 4 vCPUs.", "r²SCAN+rVV10 relaxation, 2 runs (12 atoms): 9 s (48 k-points, 8 steps) and 10 s (192 k-points, 2 steps) on 16 vCPUs (AMD EPYC).", "r²SCAN+rVV10 single point with band energies (12 atoms, 48 k-points, bands at 90 k-points): 9 s on 16 vCPUs (AMD EPYC).", "r²SCAN+rVV10 single point with band energies, 4 runs (12 atoms, 48 k-points): from 11 s (bands at 17 k-points) to 21 s (bands at 27 k-points) on 4 vCPUs (Intel Xeon), summing to 66 s.", "r²SCAN+rVV10+SOC single point with band energies (12 atoms, 30 k-points, bands at 13 k-points): 14 s on 16 vCPUs (AMD EPYC).", "Together these used 19 vCPU-minutes."]}}